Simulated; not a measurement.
{"property": "binding energies and charge levels of a defect pair", "host": "zinc-blende GaAs", "formula": "GaAs", "space_group": "F-43m", "defect": "B on a site of Ga next to N on a site of As", "symbol": "B_Ga–N_As", "method": "The defects' values and the gaps are calculated by DFT, and not measured. The main ones are the hybrid HSE06's, with r²SCAN's beside them where those were obtained. The program is the DFT code, a plane-wave PAW code, at 420 eV, with one mean-value k-point in each supercell. In every functional the cell is held at r²SCAN's lattice, and the host's sites and the distances between them are r²SCAN's. At each charge r²SCAN relaxed many starts in the small cell (sites, bonds made or broken, spins and random moves), and the best of those in the main cell. HSE06 then relaxed the best few at the charges that might be stable, with further starts where a carrier might settle on one atom. In the main cell the lowest states' energies add r²SCAN's change from that k-point to a 2×2×2 mesh. Charged cells have Kumagai and Oba's correction (Phys. Rev. B 89, 195205), by our own code, with the static permittivity. Band edges are the perfect crystal's in the same functional, a hybrid's from a coarse mesh plus r²SCAN's change to a fine one, and they aren't shifted to the measured gap. As a check of the size, r²SCAN's lowest structures were relaxed again in the large cell. There is no spin–orbit coupling, dispersion term or vibrational energy. Each run's spin is collinear and fixed. Open shells with no net spin were tried only on dangling bonds in a covalent crystal, or where some moments had turned over by themselves. Holes on separate anions were mostly tried only with parallel spins, so their net spin is undecided.", "known_error": "Against 60 measured levels of pairs, most of them in Si and none a deep one in an oxide, this method's HSE06 missed by 0.09 eV on average and by at most 0.42, so close levels or spins may be in the wrong order, and 14 of the 60 came out metastable or at or beyond a band's edge. Against 18 measured binding energies HSE06 missed by 0.21 eV on average and by at most 0.74, nearly always binding too strongly. Other functionals' values weren't checked against measurements. Levels in wide-gap oxides and nitrides are probably less sure, since they move with the share of exact exchange. The large cell moved about 95% of r²SCAN's levels and bindings by 0.09 eV or less, though it tends to move a layered host's further. Searching 61 defects again, with three times the random moves, found a lower state in HSE06 for 5 of them, by 0.2 to 0.5 eV, and at 7 of 183 stable charges.", "definitions": "The two parts are nearest neighbours of their kinds of site, except where an atom has left its site and joins them, and an interstitial lies beside its partner or on an atom beside it. A binding energy is the separate parts' energy less the pair's, so it's positive where they attract. At a fixed charge the parts share it in the cheapest way that their counted states allow, which may leave a hole (h⁺) or an electron (e⁻) to the crystal. At a given Fermi level each has its own stable charge, and electrons come and go at that level. A neutral defect is the lowest of its neutral state and its charged ones with their carriers given to the crystal, at the band's edge or self-trapped. Each charge has the lowest sites, shape and spin that were found for it, so a level may join states on unlike sites. Levels are thermodynamic. Stable charges, structures and unlabelled values are HSE06's. A level at or just beyond an edge is of a localised state, and may lie inside the real gap, above all where HSE06's is too narrow. Another functional's values are for the same charges, from its own valence band, and may lie outside its own gap. They're left out where no such state was obtained in it, or its lowest isn't counted. A state isn't counted if a carrier has over 30% of its weight spread on the far half of the atoms, so shallow, hydrogen-like levels are missing, and such a donor or acceptor shows as charged across the gap. Nor is one in which the host breaks down at an extreme charge, by joining its anions with more holes than the parts bring or by further atoms leaving their sites, though most that have a milder charge's shape do count, as do most pairs with v_O at +2. Such states weren't searched in full. A state's energy is its cell's less the perfect cell's, with its electrons exchanged at the valence band's top and no reservoir for its atoms. Its nearest atoms are in Å from its middle. An atom's moment is the spin in its share of the cell, which can be a neighbour's dangling bond's. A small v is a vacancy.", "notes_with_values_in_HSE06_unless_they_name_another_method": ["Some of these results are doubtful; see the notes after them."], "band_gap_eV": {"HSE06": 1.35, "r2SCAN": 0.96}, "binding_energies": {"at_fixed_charge": [{"reaction": "B_Ga(0) + N_As(0) → B_Ga–N_As(0)", "binding_eV": {"HSE06": -0.63, "r2SCAN": -0.59, "r2SCAN_in_the_large_cell": -0.58}}, {"reaction": "B_Ga(0) + N_As(0) + 2 e⁻ → B_Ga–N_As(-2)", "binding_eV": {"HSE06": 0.46}}], "by_fermi_level_in_HSE06": [{"fermi_level": "the valence band's top", "reaction": "B_Ga(0) + N_As(0) → B_Ga–N_As(0)", "binding_eV": {"HSE06": -0.63}}, {"fermi_level": "mid-gap", "reaction": "B_Ga(0) + N_As(0) → B_Ga–N_As(0)", "binding_eV": {"HSE06": -0.63}}, {"fermi_level": "the conduction band's bottom", "reaction": "B_Ga(0) + N_As(0) + 2 e⁻ → B_Ga–N_As(-2)", "binding_eV": {"HSE06": 0.46}}], "between_neutral_defects_in_HSE06": {"binding_eV": {"HSE06": -0.63}, "with_their_carriers_in_the_crystal": []}, "further_apart_in_r2SCAN": {"charge": 0, "about": "Some pairings beyond nearest neighbours, on the nearest pair's kinds of site, each relaxed once at its spin, with no search. A negative energy means that it's bound more strongly.", "pairings": [{"sites_apart_Å": 4.7, "energy_above_the_nearest_pair_eV": {"r2SCAN": -0.66}}]}}, "stable_charges_in_HSE06": [0, -2], "charge_transition_levels": [{"transition": "(0/-2)", "above_valence_band_eV": {"HSE06": 0.8, "r2SCAN": 0.52, "r2SCAN_in_the_large_cell": 0.54}, "below_conduction_band_in_HSE06_eV": 0.55}], "levels_of_metastable_charges_between": [{"transition": "(0/-1)", "above_valence_band_eV": {"HSE06": 1.16, "r2SCAN": 0.74}, "below_conduction_band_in_HSE06_eV": 0.19}, {"transition": "(-1/-2)", "above_valence_band_eV": {"HSE06": 0.45, "r2SCAN": 0.3}, "below_conduction_band_in_HSE06_eV": 0.9}], "parts_alone": {"B_Ga": {"stable_charges_in_HSE06": [0], "charge_transition_levels": []}, "N_As": {"stable_charges_in_HSE06": [0], "charge_transition_levels": []}}, "states": [{"method": "HSE06, with r²SCAN's change to the finer mesh in its energy", "charge": 0, "stable_for_fermi_levels_eV": [0.0, 0.8], "net_spin_μB": 0, "structure": "One B lies 0.52 Å from a 4-fold site of Ga, with 1 N at 1.56 Å and 3 As at 2.28 Å. One N lies 0.37 Å from a 4-fold site of As, with 1 B at 1.56 Å and 3 Ga at 2.16 to 2.17 Å. Those two atoms are 1.56 Å apart.", "energy_eV": {"HSE06": 8104.548}, "of_which_Kumagai_Oba_correction_eV": 0, "nearest_atoms": ["B -0.45 0.45 0.45", "N 0.45 -0.45 -0.45", "Ga 1.78 0.62 -1.78", "Ga -0.62 -1.78 -1.78", "Ga 1.78 -1.78 0.62", "As 0.54 1.90 1.90", "As -1.90 -0.54 1.90", "As -1.90 1.90 -0.54"], "next_state_found": {"method": "HSE06, with r²SCAN's change to the finer mesh in its energy", "higher_by_eV": {"HSE06": 0.13}, "net_spin_μB": 0, "structure": "One B lies 0.62 Å from a 4-fold site of Ga, with 3 As at 2.05 Å. One N lies 0.42 Å from a 4-fold site of As, with 3 Ga at 1.91 to 1.92 Å. Those two atoms are 3.50 Å apart."}}, {"method": "HSE06, with r²SCAN's change to the finer mesh in its energy", "charge": -1, "stable_for_fermi_levels_eV": null, "net_spin_μB": 1, "structure": "One B lies 0.62 Å from a 4-fold site of As, with 1 N at 1.29 Å and 1 Ga at 2.04 Å. One N lies 0.82 Å from a 4-fold site of As, with 1 B at 1.29 Å and 2 Ga at 2.00 to 2.01 Å. A 4-fold site of Ga is empty, 2.78 Å from the B and 2.93 Å from the N. Those two atoms are 1.29 Å apart. Its largest moments, in μB, are 0.51 on As.", "energy_eV": {"HSE06": 8105.706}, "of_which_Kumagai_Oba_correction_eV": 0.164}, {"method": "HSE06, with r²SCAN's change to the finer mesh in its energy", "charge": -2, "stable_for_fermi_levels_eV": [0.8, 1.35], "net_spin_μB": 0, "structure": "One B lies 0.62 Å from a 4-fold site of As, with 1 N at 1.29 Å and 1 Ga at 2.04 Å. One N lies 0.82 Å from a 4-fold site of As, with 1 B at 1.29 Å and 2 Ga at 2.00 to 2.01 Å. A 4-fold site of Ga is empty, 2.77 Å from the B and 2.93 Å from the N. Those two atoms are 1.29 Å apart.", "energy_eV": {"HSE06": 8106.154}, "of_which_Kumagai_Oba_correction_eV": 0.486, "nearest_atoms": ["B -0.01 0.75 0.75", "N 1.12 0.30 0.30", "Ga 1.86 1.63 -1.00", "Ga 1.86 -1.00 1.63", "Ga -1.34 1.84 1.84", "As -2.36 0.20 -2.26", "As -2.37 -2.25 0.21", "As 0.14 -2.28 -2.29"]}], "search": {"charges_tried": [-4, -3, -2, -1, 0, 1, 2], "r2SCAN_relaxations_in_the_small_cell": 350, "r2SCAN_relaxations_in_the_main_cell": 31, "HSE06_relaxations": 10}, "host_crystal": {"lattice": "relaxed in r²SCAN", "primitive_cell_Å": ["2.8335 -2.8335 0.0000", "-2.8335 0.0000 -2.8333", "2.8335 2.8335 0.0000"], "atoms_Å": ["Ga 0.0000 0.0000 0.0000", "As 1.4167 -1.4167 -1.4167"], "static_permittivity_in_r2SCAN_xx_yy_zz": [13.6, 13.6, 13.6], "supercells": {"small": {"atoms": 64, "nearest_image_Å": 11.3}, "main": {"atoms": 216, "nearest_image_Å": 17.0, "matrix": [[3, 6, 3], [3, 0, 3], [3, 0, -3]], "k_point": [0.23, -0.23, -0.25]}, "large": {"atoms": 440, "nearest_image_Å": 23.7}}}, "notes_on_the_results": {"notes_with_values_in_HSE06_unless_they_name_another_method": ["B_Ga–N_As(-2) has rearranged so that the B lies 0.62 Å from a site of As, so its binding and levels aren't those of a plain pair on nearest sites."]}, "run_times": ["search of many r²SCAN relaxations, four at a time, in the small cell, 9 runs (64 atoms): 1,677 to 2,721 s each on 16 vCPUs (AMD EPYC).", "r²SCAN relaxation, in the main cell: 72 s on 32 vCPUs (AMD EPYC).", "r²SCAN relaxation, in the main cell, 32 runs: 7 to 21 s each on one H100.", "HSE06 band edges, in the primitive cell (2 atoms): 15 s on 32 vCPUs (AMD EPYC).", "r²SCAN band edges, in the primitive cell, 2 runs (2 atoms): 6 to 25 s each on 32 vCPUs (AMD EPYC).", "HSE06 relaxation, in the main cell, 11 runs: 16 to 65 s each on one H100.", "r²SCAN single point, in the main cell on 2×2×2 k-points: 273 s on 32 vCPUs (AMD EPYC).", "r²SCAN single point, in the main cell on 2×2×2 k-points, 16 runs: 11 to 20 s each on one H100.", "r²SCAN single point, in the main cell, 6 runs: 5 to 9 s each on one H100.", "r²SCAN relaxation, in the large cell, 3 runs: 14 to 21 s each on one H100."]}